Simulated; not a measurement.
{"series": "Wet etching by water, with 3 further water molecules: Si–NHSiH₃, with OH or F on the centre", "what_changes": "the number of F groups on the centre", "about": "These values are gathered from the members' own records, and the series may have further members that aren't given here. A pair of members is compared in the methods that have both. The methods disagree on it if two put it in opposite orders, each by more than any stated margin, and it's otherwise too close to tell if one is within that margin. Signs are counted likewise. A percentage is null where the mean size is within the margin. Agreement between methods doesn't show that they're right.", "quantities": [{"quantity": "the free-energy barrier at 25 °C, in kJ/mol, as the largest rise from the separate reactants, their complex or an intermediate", "methods_and_checks": ["Each cluster is a free molecule, whose name gives the bond that breaks after a dash, or as atoms 1 and 2 of its SMILES, and one step's rate isn't a film's etch rate. The functionals' values are def2-TZVPD single points by PySCF 2.15.1, in SMD water unless another continuum is named, on B3LYP-D4's structures, which a learned potential proposed, and with B3LYP-D4's vibrations. Any CCSD(T) is Psi4 1.11's DLPNO, with MP2's correction to the basis limit and ωB97M-V's solvation. The separate reactants are the cluster alone, and the etchant with its waters, each at 1 mol/L but for water, which is pure. Every method's barrier is along the path whose top is the lowest found by ωB97M-V, though it may start from a minimum beside that path, and every method's highest free energy is on that same path, which needn't be the lowest by the other methods. These calculations missed their check against measurements. ωB97M-V's barriers are 13 kJ/mol (17%) off on average for molecules in water, and order 49 of 53 clearly different pairs rightly, but its differences are about as far off as the measured ones are large. Against films' etch rates it's 27 kJ/mol (30%) off for Si, Ge and their compounds, and 44 (54%) too low for metals' oxides. It orders only 24 of 35 clear pairs of films rightly, and wrongly makes nitride faster than silica in dilute HF, and Ge slower than Si in H₂O₂."], "members": [{"member": "Si(OH)₃–NHSiH₃", "note": "Associative.", "ωB97M-V": 88.9, "PBE0-D3(BJ)": 83.7, "r²SCAN-D4": 73.3, "LC-ωPBE-D3(BJ)": 87.9, "CCSD(T)": 98.4, "ωB97M-V in C-PCM": 88.2}, {"member": "Si(OH)₂F–NHSiH₃", "note": "Associative.", "ωB97M-V": 59.4, "PBE0-D3(BJ)": 51.3, "r²SCAN-D4": 42.5, "LC-ωPBE-D3(BJ)": 54.5, "CCSD(T)": 69.9, "ωB97M-V in C-PCM": 65.4}, {"member": "SiF₃–NHSiH₃", "note": "Associative.", "ωB97M-V": 25.3, "PBE0-D3(BJ)": 29.3, "r²SCAN-D4": 23.8, "LC-ωPBE-D3(BJ)": 29.0, "CCSD(T)": 30.8, "ωB97M-V in C-PCM": 31.2}], "agreement": {"margin": 4.0, "all methods": {"on_each_member's_sign": {"agree": 3, "disagree": 0}, "on_each_pair's_order": {"agree": 3, "disagree": 0}}, "PBE0-D3(BJ) against ωB97M-V": {"on_each_member's_sign": {"agree": 3, "disagree": 0}, "on_each_pair's_order": {"agree": 3, "disagree": 0}, "mean_difference": -3.1, "mean_absolute_difference_as_percent_of_the_mean_size": 10.0, "mean_absolute_difference_in_changes_between_members_as_percent_of_their_mean_size": 19.0}, "r²SCAN-D4 against ωB97M-V": {"on_each_member's_sign": {"agree": 3, "disagree": 0}, "on_each_pair's_order": {"agree": 3, "disagree": 0}, "mean_difference": -11.3, "mean_absolute_difference_as_percent_of_the_mean_size": 19.6, "mean_absolute_difference_in_changes_between_members_as_percent_of_their_mean_size": 24.2}, "LC-ωPBE-D3(BJ) against ωB97M-V": {"on_each_member's_sign": {"agree": 3, "disagree": 0}, "on_each_pair's_order": {"agree": 3, "disagree": 0}, "mean_difference": -0.733, "mean_absolute_difference_as_percent_of_the_mean_size": 5.5, "mean_absolute_difference_in_changes_between_members_as_percent_of_their_mean_size": 13.5}, "CCSD(T) against ωB97M-V": {"on_each_member's_sign": {"agree": 3, "disagree": 0}, "on_each_pair's_order": {"agree": 3, "disagree": 0}, "mean_difference": 8.5, "mean_absolute_difference_as_percent_of_the_mean_size": 14.7, "mean_absolute_difference_in_changes_between_members_as_percent_of_their_mean_size": 7.9}, "ωB97M-V in C-PCM against ωB97M-V": {"on_each_member's_sign": {"agree": 3, "disagree": 0}, "on_each_pair's_order": {"agree": 3, "disagree": 0}, "mean_difference": 3.73, "mean_absolute_difference_as_percent_of_the_mean_size": 7.3, "mean_absolute_difference_in_changes_between_members_as_percent_of_their_mean_size": 10.5}}}, {"quantity": "the path's highest free energy above the separate reactants at 25 °C, in kJ/mol", "methods_and_checks": ["Each cluster is a free molecule, whose name gives the bond that breaks after a dash, or as atoms 1 and 2 of its SMILES, and one step's rate isn't a film's etch rate. The functionals' values are def2-TZVPD single points by PySCF 2.15.1, in SMD water unless another continuum is named, on B3LYP-D4's structures, which a learned potential proposed, and with B3LYP-D4's vibrations. Any CCSD(T) is Psi4 1.11's DLPNO, with MP2's correction to the basis limit and ωB97M-V's solvation. The separate reactants are the cluster alone, and the etchant with its waters, each at 1 mol/L but for water, which is pure. Every method's barrier is along the path whose top is the lowest found by ωB97M-V, though it may start from a minimum beside that path, and every method's highest free energy is on that same path, which needn't be the lowest by the other methods. These calculations missed their check against measurements. ωB97M-V's barriers are 13 kJ/mol (17%) off on average for molecules in water, and order 49 of 53 clearly different pairs rightly, but its differences are about as far off as the measured ones are large. Against films' etch rates it's 27 kJ/mol (30%) off for Si, Ge and their compounds, and 44 (54%) too low for metals' oxides. It orders only 24 of 35 clear pairs of films rightly, and wrongly makes nitride faster than silica in dilute HF, and Ge slower than Si in H₂O₂."], "members": [{"member": "Si(OH)₃–NHSiH₃", "ωB97M-V": 88.9, "PBE0-D3(BJ)": 83.7, "r²SCAN-D4": 73.3, "LC-ωPBE-D3(BJ)": 87.9, "CCSD(T)": 98.4, "ωB97M-V in C-PCM": 88.2}, {"member": "Si(OH)₂F–NHSiH₃", "ωB97M-V": 59.4, "PBE0-D3(BJ)": 51.3, "r²SCAN-D4": 42.5, "LC-ωPBE-D3(BJ)": 54.5, "CCSD(T)": 69.9, "ωB97M-V in C-PCM": 65.4}, {"member": "SiF₃–NHSiH₃", "ωB97M-V": 25.3, "PBE0-D3(BJ)": 29.3, "r²SCAN-D4": 23.8, "LC-ωPBE-D3(BJ)": 29.0, "CCSD(T)": 30.8, "ωB97M-V in C-PCM": 31.2}], "agreement": {"margin": 4.0, "all methods": {"on_each_member's_sign": {"agree": 3, "disagree": 0}, "on_each_pair's_order": {"agree": 3, "disagree": 0}}, "PBE0-D3(BJ) against ωB97M-V": {"on_each_member's_sign": {"agree": 3, "disagree": 0}, "on_each_pair's_order": {"agree": 3, "disagree": 0}, "mean_difference": -3.1, "mean_absolute_difference_as_percent_of_the_mean_size": 10.0, "mean_absolute_difference_in_changes_between_members_as_percent_of_their_mean_size": 19.0}, "r²SCAN-D4 against ωB97M-V": {"on_each_member's_sign": {"agree": 3, "disagree": 0}, "on_each_pair's_order": {"agree": 3, "disagree": 0}, "mean_difference": -11.3, "mean_absolute_difference_as_percent_of_the_mean_size": 19.6, "mean_absolute_difference_in_changes_between_members_as_percent_of_their_mean_size": 24.2}, "LC-ωPBE-D3(BJ) against ωB97M-V": {"on_each_member's_sign": {"agree": 3, "disagree": 0}, "on_each_pair's_order": {"agree": 3, "disagree": 0}, "mean_difference": -0.733, "mean_absolute_difference_as_percent_of_the_mean_size": 5.5, "mean_absolute_difference_in_changes_between_members_as_percent_of_their_mean_size": 13.5}, "CCSD(T) against ωB97M-V": {"on_each_member's_sign": {"agree": 3, "disagree": 0}, "on_each_pair's_order": {"agree": 3, "disagree": 0}, "mean_difference": 8.5, "mean_absolute_difference_as_percent_of_the_mean_size": 14.7, "mean_absolute_difference_in_changes_between_members_as_percent_of_their_mean_size": 7.9}, "ωB97M-V in C-PCM against ωB97M-V": {"on_each_member's_sign": {"agree": 3, "disagree": 0}, "on_each_pair's_order": {"agree": 3, "disagree": 0}, "mean_difference": 3.73, "mean_absolute_difference_as_percent_of_the_mean_size": 7.3, "mean_absolute_difference_in_changes_between_members_as_percent_of_their_mean_size": 10.5}}}, {"quantity": "the free energy of the whole reaction with the neutral reagent, between separate molecules with no explicit water at 25 °C, in kJ/mol", "methods_and_checks": ["Each cluster is a free molecule, whose name gives the bond that breaks after a dash, or as atoms 1 and 2 of its SMILES, and one step's rate isn't a film's etch rate. The functionals' values are def2-TZVPD single points by PySCF 2.15.1, in SMD water unless another continuum is named, on B3LYP-D4's structures, which a learned potential proposed, and with B3LYP-D4's vibrations. Any CCSD(T) is Psi4 1.11's DLPNO, with MP2's correction to the basis limit and ωB97M-V's solvation. The separate reactants are the cluster alone, and the etchant with its waters, each at 1 mol/L but for water, which is pure.", "Against eight measured equilibria, ωB97M-V's net reactions are 28 kJ/mol (109%) too favourable for the four in which HF replaces a borate's OH, and 6 (47%) off on average for the rest."], "members": [{"member": "Si(OH)₃–NHSiH₃", "ωB97M-V": -37.4, "PBE0-D3(BJ)": -35.2, "r²SCAN-D4": -40.4, "LC-ωPBE-D3(BJ)": -33.6, "CCSD(T)": -36.3, "ωB97M-V in C-PCM": -41.5}, {"member": "Si(OH)₂F–NHSiH₃", "ωB97M-V": -35.7, "PBE0-D3(BJ)": -33.5, "r²SCAN-D4": -38.8, "LC-ωPBE-D3(BJ)": -32.1, "CCSD(T)": -34.9, "ωB97M-V in C-PCM": -40.0}, {"member": "SiF₃–NHSiH₃", "ωB97M-V": -30.4, "PBE0-D3(BJ)": -28.5, "r²SCAN-D4": -34.3, "LC-ωPBE-D3(BJ)": -26.5, "CCSD(T)": -30.7, "ωB97M-V in C-PCM": -35.9}], "agreement": {"margin": 4.0, "all methods": {"on_each_member's_sign": {"agree": 3, "disagree": 0}, "on_each_pair's_order": {"agree": 2, "disagree": 0, "too_close_to_tell": 1}}, "PBE0-D3(BJ) against ωB97M-V": {"on_each_member's_sign": {"agree": 3, "disagree": 0}, "on_each_pair's_order": {"agree": 2, "disagree": 0, "too_close_to_tell": 1}, "mean_difference": 2.1, "mean_absolute_difference_as_percent_of_the_mean_size": 6.1, "mean_absolute_difference_in_changes_between_members_as_percent_of_their_mean_size": 4.3}, "r²SCAN-D4 against ωB97M-V": {"on_each_member's_sign": {"agree": 3, "disagree": 0}, "on_each_pair's_order": {"agree": 2, "disagree": 0, "too_close_to_tell": 1}, "mean_difference": -3.33, "mean_absolute_difference_as_percent_of_the_mean_size": 9.7, "mean_absolute_difference_in_changes_between_members_as_percent_of_their_mean_size": 12.9}, "LC-ωPBE-D3(BJ) against ωB97M-V": {"on_each_member's_sign": {"agree": 3, "disagree": 0}, "on_each_pair's_order": {"agree": 2, "disagree": 0, "too_close_to_tell": 1}, "mean_difference": 3.77, "mean_absolute_difference_as_percent_of_the_mean_size": 10.9, "mean_absolute_difference_in_changes_between_members_as_percent_of_their_mean_size": 4.3}, "CCSD(T) against ωB97M-V": {"on_each_member's_sign": {"agree": 3, "disagree": 0}, "on_each_pair's_order": {"agree": 2, "disagree": 0, "too_close_to_tell": 1}, "mean_difference": 0.533, "mean_absolute_difference_as_percent_of_the_mean_size": 2.1, "mean_absolute_difference_in_changes_between_members_as_percent_of_their_mean_size": 20.0}, "ωB97M-V in C-PCM against ωB97M-V": {"on_each_member's_sign": {"agree": 3, "disagree": 0}, "on_each_pair's_order": {"agree": 2, "disagree": 0, "too_close_to_tell": 1}, "mean_difference": -4.63, "mean_absolute_difference_as_percent_of_the_mean_size": 13.4, "mean_absolute_difference_in_changes_between_members_as_percent_of_their_mean_size": 20.0}}}]}